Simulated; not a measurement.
{"formula": "Li2PbSiSe2S2", "space_group": "C2", "property": "effective masses", "method": {"name": "r²SCAN without spin–orbit coupling or phonons, as the bare bands' conductivity masses, averaged over each edge's carriers at 300 K", "program": "The DFT code and BoltzTraP2 26.3.1", "known_error": "Without spin–orbit coupling, masses in compounds of Tl, Pb, Bi, Po or At can be far off, and in our tests on two lead chalcogenides were about four times the measured ones or more."}, "notes": ["A carrier's mass is the harmonic mean over directions.", "The distance to the next band is the least at one k-point, among the states within 0.1 eV of the edge.", "Spin–orbit coupling on its heavy atoms can change the masses markedly.", "Coordinates of k are in the reciprocal axes of the conventional cell.", "The remaining notes are on the crystal's structure and ground state.", "The gap in r²SCAN is typically 20 to 30% too narrow, by our tests.", "With spin–orbit coupling a gap in r²SCAN is usually too narrow, so it needn't be nearer the real one than the gap without."], "structure": {"cell": {"a": 10.319, "b": 6.629, "c": 6.603, "beta": 128.38}, "sites": [["Li", "4c", 0.2506, 0, 0.2668], ["Pb", "2a", 0, 0.474, 0], ["Si", "2b", 0, 0.0209, 0.5], ["Se", "4c", 0.16, 0.8164, 0.8514], ["S", "4c", 0.1504, 0.2028, 0.4545]], "relaxed_in": "r²SCAN", "starting_structure": "a calculated one from the Open Quantum Materials Database"}, "values": {"electron_mass_mₑ": 0.5, "electron_masses_by_direction_mₑ": {"at 11° from the normal to the ab plane": 0.31, "along b": 0.53, "at 11° from a": 1.0}, "electron_density_of_states_mass_mₑ": 1.6, "effective_density_of_conduction_states_at_300_K_per_cm3": 5.2e+19, "conduction_bottom_at": "near k = (0.56, 0, −0.71)", "distance_to_the_next_conduction_band_eV": 0.53, "hole_mass_mₑ": 0.64, "hole_masses_by_direction_mₑ": {"at 17° from a": 0.48, "along b": 0.58, "at 17° from the normal to the ab plane": 1.1}, "hole_density_of_states_mass_mₑ": 1.3, "effective_density_of_valence_states_at_300_K_per_cm3": 3.8e+19, "valence_top_at": "zone-boundary point k = (1, 0, −0.5)", "distance_to_the_next_valence_band_eV": 0.26}, "ground_state": {"method": "r²SCAN", "program": "dft", "energy_above_hull_meV_per_atom": 21, "magnetic_order": "none"}, "run_times": {"this_property": ["r²SCAN single point with band energies, 2 runs (8 atoms, 60 k-points): 12 s (bands at 1 k-point) and 25 s (bands at 86 k-points) on 4 vCPUs (Intel Xeon).", "r²SCAN single point with band energies, 4 runs (8 atoms, 60 k-points): from 14 s (bands at 259 k-points) to 30 s (bands at 320 k-points) on 16 vCPUs (Intel Xeon), summing to 90 s.", "BoltzTraP2, band interpolation and Boltzmann transport (8 atoms, 4 bands, 591 irreducible k-points): 6 s on 4 vCPUs (AMD EPYC).", "Together these used 27 vCPU-minutes."]}}